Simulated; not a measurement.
{"formula": "K2MgZrSe4", "space_group": "P2/m", "property": "relaxed structure and formation energy", "method": {"name": "r²SCAN+rVV10", "program": "dft"}, "notes": ["A learned potential took the relaxation's first steps, and DFT finished it. No distortion of lower symmetry was looked for, except any that an order of spins or orbitals brings, so the crystal may be unstable against one.", "The hull is built from a list of measured and predicted phases of these elements, in the same method. Most of those were relaxed by a learned potential and then loosely by DFT, which in a few left the potential's cell as it was.", "In our tests the cohesive energies of 22 transition metals missed by 0.4 eV per atom on average, and a compound carries its elements' errors in proportion.", "A label such as K1 counts that element's sites, in the structure's order.", "The formation energy is relative to bcc K, hcp Mg, ω-Zr (lower in r²SCAN+rVV10 than its usual form) and trigonal Se.", "Our list of phases has no other structure of this formula, so none was compared.", "The gap in r²SCAN+rVV10 is typically 20 to 30% too narrow, by our tests."], "values": {"formation_energy_eV_per_atom": -1.564, "energy_above_hull_meV_per_atom": 0, "cohesive_energy_eV_per_atom": 4.12, "band_gap_eV": 1.12, "gap_is_direct": true, "least_direct_gap_eV": 1.12, "density_g_per_cm3": 4.09, "volume_Å3_per_atom": 25.84, "magnetic_order": "none", "dimensions_of_bonding": 3, "is_polar": false, "nearest_neighbours_Å": {"Zr–Se": 2.69, "Mg–Se": 2.74, "K–Se": 3.19}, "neighbours": {"K1": "6 Se (4 at 3.23 and 2 at 3.29 Å) [KSe₆ octahedron, angles 76 to 104°]", "K2": "6 Se (2 at 3.19 and 4 at 3.23 Å) [KSe₆ octahedron, angles 75 to 105°]", "Mg": "6 Se (4 at 2.74 and 2 at 2.80 Å) [MgSe₆ octahedron, angles 85 to 95°]", "Zr": "6 Se (2 at 2.69 and 4 at 2.73 Å) [ZrSe₆ octahedron, angles 86 to 94°]", "Se1": "1 Zr at 2.69 Å, 2 Mg at 2.74 Å and 3 K (2 at 3.23 and 1 at 3.29 Å)", "Se2": "2 Zr at 2.73 Å, 1 Mg at 2.80 Å and 3 K (1 at 3.19 and 2 at 3.23 Å)"}, "shortest_distances_of_other_pairs_Å": {"K–K": 3.98, "Mg–Mg": 3.98, "Zr–Zr": 3.98, "Mg–Zr": 3.99}, "lowest_mixture_of_other_formulas": [{"formula": "K2ZrSe3", "space_group": "C2/m", "share_of_atoms": 0.75, "formation_energy_eV_per_atom": -1.59, "structure_is_by_analogy": true}, {"formula": "MgSe", "space_group": "Fm-3m", "share_of_atoms": 0.25, "formation_energy_eV_per_atom": -1.473, "structure_is_from": "the Materials Project"}], "energy_above_that_mixture_meV_per_atom": -3}, "structure": {"cell": {"a": 6.924, "b": 3.983, "c": 7.846, "beta": 107.21}, "sites": [["K", "1a", 0, 0, 0], ["K", "1e", 0.5, 0.5, 0], ["Mg", "1f", 0, 0.5, 0.5], ["Zr", "1g", 0.5, 0, 0.5], ["Se", "2m", 0.2379, 0, 0.6943], ["Se", "2n", 0.2732, 0.5, 0.2991]], "relaxed_in": "r²SCAN+rVV10", "before_relaxation": {"source": "a calculated one from the Alexandria database", "space_group": "P2/m", "cell": {"a": 7.022, "b": 4.024, "c": 7.96, "beta": 107.23}, "sites": [["K", "1a", 0, 0, 0], ["K", "1e", 0.5, 0.5, 0], ["Mg", "1f", 0, 0.5, 0.5], ["Zr", "1g", 0.5, 0, 0.5], ["Se", "2m", 0.2374, 0, 0.6916], ["Se", "2n", 0.2752, 0.5, 0.3006]]}}, "notes_on_the_results": {"notes": ["Through its 6 Se, Mg shares edges with 2 Mg and 4 Zr. Through its 6 Se, Zr shares edges with 4 Mg and 2 Zr. That count leaves out K.", "The relaxed crystal is itself among the listed phases, one from Alexandria.", "No moments survive from a start with parallel spins.", "The band gap is direct, at Γ."], "on_the_method": {"known_error": "On compounds with a large volume per atom in our tests, it missed measured formation enthalpies by 0.06 eV per atom and volumes by 1.7% on average. Its competing phases and elements may have used any of our builds. Put on one zero, their energies agreed within 0.13 meV per atom in nine of ten, but about one magnetic run in fifty ended in another state."}}, "run_times": {"relaxation_and_ground_state": ["The learned potential PET-MAD, first guess at the structure, which DFT may not use (8 atoms): 10 s on 4 vCPUs (AMD EPYC).", "r²SCAN+rVV10 single point, 2 runs (8 atoms): 20 s (48 k-points, spin-polarised) and 27 s (200 k-points) on 4 vCPUs (Intel Xeon).", "r²SCAN+rVV10 relaxation (8 atoms, 48 k-points, 5 steps): 21 s on 4 vCPUs (Intel Xeon).", "r²SCAN+rVV10 single point with band energies (8 atoms, 48 k-points, bands at 116 k-points): 14 s on 16 vCPUs (Intel Xeon).", "r²SCAN+rVV10 single point with band energies (8 atoms, 48 k-points, bands at 25 k-points): 12 s on 4 vCPUs (Intel Xeon).", "Together these used 9.7 vCPU-minutes."]}}